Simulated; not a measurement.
{"formula": "Ba2V3O9", "space_group": "P2_1", "property": "dielectric response", "method": {"name": "PBEsol+U (U = 2.4 eV on V) perturbation theory, at 0 K, in its magnetic order", "program": "dft", "known_error": "In our tests of PBEsol on magnetic insulators, nearly all with a U, the electronic permittivity was typically 17% above the measured one (17 crystals, whose mean errors ran from 5 to 40%), and the static one typically 15% off, mostly too high, and at worst by about 43% (19, many measured at room temperature)."}, "notes": ["The indices and the reflectance, at normal incidence, hold well below the gap and above the vibrations, and the polarisability is by Clausius and Mossotti's relation. A single permittivity is a mean over directions, and the single index and the reflectance follow from the mean electronic permittivity. The principal indices are listed lowest first, and the birefringence is their spread.", "Tensors have x along a and y in the plane of a and b, and a Born tensor is that of the atom at its site's listed position, with a row for each direction of the field. An element's sites are numbered in the structure's order.", "The listed frequencies are harmonic, at Γ and transverse, with each degenerate set given once. Stability away from Γ wasn't calculated.", "The static permittivity is for a cell that keeps its shape, so it leaves out any part from a piezoelectric strain.", "The remaining notes are on the crystal's structure and ground state.", "r²SCAN+U can choose the wrong magnetic order, or give one to a crystal that really has none.", "A U can give moments to a compound with one d electron that really has none, as it does the metal SrVO₃, and VO₂, whose ions really pair."], "caution": "The crystal's structure or ground state is in some doubt; see the notes after the results.", "values": {"static_permittivity": 14.1, "electronic_permittivity": 4.15, "ionic_permittivity": 9.92, "refractive_index": 2.04, "principal_refractive_indices": [1.961, 2.063, 2.083], "birefringence": 0.122, "reflectance_below_the_gap": 0.117, "electronic_polarisability_Å3_per_formula_unit": 25.1, "static_permittivity_tensor": [[10.3, 0, 1.0], [0, 18.1, 0], [1.0, 0, 13.8]], "electronic_permittivity_tensor": [[3.89, 0, -0.14], [0, 4.26, 0], [-0.14, 0, 4.3]], "born_charges_e": [{"site": "Ba1", "mean": 3.05, "tensor": [[2.95, -0.13, -0.07], [-0.08, 2.8, 0.19], [-0.27, 0.12, 3.4]]}, {"site": "Ba2", "mean": 2.93, "tensor": [[2.95, -0.06, -0.09], [-0.01, 2.92, -0.03], [0.07, 0.08, 2.91]]}, {"site": "V1", "mean": 3.55, "tensor": [[3.84, 0.16, 0.3], [-0.06, 3.26, -0.21], [0.24, -0.06, 3.55]]}, {"site": "V2", "mean": 3.65, "tensor": [[3.39, -0.09, -0.66], [-0.19, 3.55, -0.03], [-0.17, 0.11, 4.01]]}, {"site": "V3", "mean": 4.36, "tensor": [[2.96, -0.87, -0.48], [1.3, 5.7, -0.49], [-0.69, -0.4, 4.42]]}, {"site": "O1", "mean": -1.92, "tensor": [[-1.4, 0.21, -0.13], [0.21, -2.7, 0.97], [-0.15, 0.94, -1.65]]}, {"site": "O2", "mean": -1.95, "tensor": [[-1.52, 0.02, -0.14], [0.11, -2.28, -1.0], [-0.07, -1.04, -2.05]]}, {"site": "O3", "mean": -1.63, "tensor": [[-2.0, 0.4, 0.89], [0.34, -0.87, -0.04], [0.78, -0.06, -2.03]]}, {"site": "O4", "mean": -1.76, "tensor": [[-1.65, 0.05, -0.74], [0.15, -1.16, 0.16], [-1.12, 0.14, -2.48]]}, {"site": "O5", "mean": -2.21, "tensor": [[-3.04, 0.03, -1.28], [0.07, -2.06, 0.05], [-1.34, -0.04, -1.54]]}, {"site": "O6", "mean": -2.06, "tensor": [[-1.14, -0.16, -0.25], [-0.35, -3.5, -0.27], [-0.21, -0.16, -1.53]]}, {"site": "O7", "mean": -1.87, "tensor": [[-2.97, -0.21, 1.18], [-0.19, -0.94, 0.03], [1.48, 0.06, -1.68]]}, {"site": "O8", "mean": -2.06, "tensor": [[-1.29, 0.25, 0.8], [0.39, -2.35, -1.18], [0.77, -1.08, -2.53]]}, {"site": "O9", "mean": -2.07, "tensor": [[-1.07, -0.1, 0.67], [-0.2, -2.36, 1.06], [0.67, 1.05, -2.8]]}], "infrared_active_frequencies_cm-1": [49, 56, 58, 59, 71, 75, 78, 92, 94, 96, 105, 107, 113, 115, 118, 123, 132, 135, 136, 145, 150, 155, 156, 167, 176, 179, 192, 197, 204, 210, 222, 235, 236, 238, 239, 250, 256, 269, 271, 275, 278, 294, 319, 323, 336, 338, 346, 347, 357, 363, 367, 368, 390, 391, 405, 406, 425, 426, 428, 431, 449, 467, 504, 691, 703, 711, 732, 761, 763, 826, 827, 832, 854, 860, 875, 882, 891, 894, 903, 904, 913], "permittivity_that_each_adds": [0.18, 0.1, 0.4, 0.34, 1.19, 0.06, 0.19, 0.47, 0.61, 0.0, 0.05, 0.93, 0.01, 0.22, 0.05, 0.02, 0.23, 0.06, 0.11, 0.11, 0.01, 0.36, 0.43, 0.2, 0.01, 0.02, 0.0, 0.37, 0.08, 0.27, 0.02, 0.27, 0.0, 0.05, 0.02, 0.02, 0.01, 0.03, 0.11, 0.06, 0.22, 0.01, 0.03, 0.07, 0.03, 0.03, 0.09, 0.0, 0.0, 0.0, 0.1, 0.01, 0.0, 0.08, 0.12, 0.02, 0.01, 0.06, 0.01, 0.07, 0.01, 0.21, 0.0, 0.23, 0.19, 0.02, 0.04, 0.14, 0.06, 0.07, 0.05, 0.02, 0.08, 0.0, 0.0, 0.05, 0.01, 0.05, 0.0, 0.04, 0.0], "other_optical_frequencies_cm-1": [], "highest_polar_longitudinal_frequency_cm-1": 953}, "structure": {"cell": {"a": 8.341, "b": 5.884, "c": 9.365, "beta": 114.53}, "sites": [["Ba", "2a", 0.2041, 0, 0.0904], ["Ba", "2a", 0.2041, 0.5313, 0.7327], ["V", "2a", 0.0832, 0.5011, 0.309], ["V", "2a", 0.486, 0.506, 0.1828], ["V", "2a", 0.4772, 0.2287, 0.4909], ["O", "2a", 0.0093, 0.7383, 0.2004], ["O", "2a", 0.0178, 0.2816, 0.1811], ["O", "2a", 0.0169, 0.9645, 0.5716], ["O", "2a", 0.2767, 0.5127, 0.049], ["O", "2a", 0.3223, 0.5054, 0.4252], ["O", "2a", 0.3397, 0.0112, 0.4253], ["O", "2a", 0.3792, 0.99, 0.9078], ["O", "2a", 0.4821, 0.7604, 0.702], ["O", "2a", 0.474, 0.2535, 0.7019]], "relaxed_in": "r²SCAN+U (U = 1 eV on V)", "starting_structure": "a measured one from the Crystallography Open Database"}, "ground_state": {"method": "r²SCAN+U", "program": "dft", "energy_above_hull_meV_per_atom": 0, "magnetic_order": "antiferromagnetic"}, "notes_on_the_results": {"notes": ["Perturbation theory here doesn't take r²SCAN+U with spin, so the crystal was relaxed again in PBEsol+U, with a U of 2.4 eV on V. These results are for that crystal, and the structure that is given is the one from which it began. The new cell is 1.7% smaller, and its gap on the k-mesh is 1.56 eV.", "Of the 9.92 that the ions add to the mean permittivity, 1.19 comes from the vibration at 71 cm⁻¹ (kinetic energy 38% O, 36% Ba and 26% V) and 0.93 from that at 107 cm⁻¹ (44% Ba, 29% O and 26% V). The lowest vibration that adds 0.1 or more is at 49 cm⁻¹ (61% Ba, 26% O and 13% V), and adds 0.18. The polar vibrations' mean frequency, weighted by what each adds and taken over inverse squares, is 102 cm⁻¹.", "The lowest optical vibration's kinetic energy is 61% Ba, 26% O and 13% V, and the highest one's 77% O and 23% V.", "The remaining notes are on the crystal's structure and ground state.", "In rougher runs, whose k-points may differ, another magnetic order has nearly the lowest one's energy, and a gap in r²SCAN+U that is about 0.4 eV narrower."]}, "run_times": {"this_property": ["PBEsol+U single point, 3 runs (28 atoms, spin-polarised): from 15 s (24 k-points) to 56 s (96 k-points) on 16 vCPUs (AMD EPYC), summing to 1.8 min.", "PBEsol+U search for the lowest filling of the orbitals (28 atoms, 9 k-points, spin-polarised, light settings): 48 s on 4 vCPUs (Intel Xeon).", "PBEsol+U relaxation (28 atoms, 24 k-points, spin-polarised, 11 steps): 5.7 min on 16 vCPUs (Intel Xeon).", "PBEsol+U single point with band energies, 2 runs (28 atoms, 96 k-points, spin-polarised): 2.9 min (bands at 93 k-points) and 3.2 min (bands at 111 k-points) on 16 vCPUs (Intel Xeon).", "PBEsol+U DFPT Γ-point phonons, permittivity and Born charges with their ground state (28 atoms, 48 k-points, 64-point k-mesh for the field's response in a reduced basis, spin-polarised): 3.1 h on 16 vCPUs (AMD EPYC).", "Together these used 54 vCPU-hours."]}}